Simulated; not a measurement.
{"what": "The passage of one Cr atom through monolayer 1H-MoS₂ with two S vacancies, one in each face and as close as they can be, at 2% biaxial tension.", "series": ["Metals through monolayer 1H-MoS₂ with two S vacancies, one in each face and as close as they can be, at 2% biaxial tension (the metal changes)", "Cr through monolayer 1H-MoS₂ with two S vacancies, one in each face and as close as they can be, under biaxial tension (the strain changes)"], "method": "Plane-wave PAW DFT in our DFT code, with a smooth cutoff about 480 eV, Gaussian smearing of 0.01 eV, a dipole correction and a search for lower electronic states at each minimum and top. Structures, and every value that names no other method, are from r²SCAN+rVV10 on Γ alone, at its own lattice constant. The values of HSE06+rVV10, rev-vdW-DF2, RPBE are single points at those structures, and not their own minima or saddles. HSE06's rVV10 has our DFT code's own fitted damping. RPBE has no dispersion. Each value under energies includes the change that r²SCAN+rVV10 gave on a Γ-centred 3×3 k-mesh. The periodic cell is neutral, with one guest, and the sheet free-standing, with no substrate, metal film or field. Energies are static, with no zero-point or thermal terms, and with collinear spin and no spin–orbit coupling.", "search": "The learned potential PET-MAD-S 1.6 proposed the structures: it dropped the atom on up to ten spots of each face (or of one, where they're alike) and put it at 16 random places in the sheet, all within 2.5 Å of the defect's middle, and relaxed 14 ways through, of which 3 had their minima relaxed in DFT. The minima and tops given here were then relaxed in r²SCAN+rVV10, with every atom free and the cell fixed, the tops by a climbing elastic band. The atom was also dropped into the widest channel, and straight over the potential's best landing, in r²SCAN+rVV10 itself. The path is the lowest over all those hops, which may be joined through copies by symmetry. Hops that looked far lower than the highest weren't climbed. No path was tried on which the atom stays behind in place of one of the sheet's, so a lower route may exist.", "lab_check": "The barriers are unchecked, as we found no measured one for a metal's passage through a known opening. Against related measurements, mostly on supported sheets or bulk crystals, r²SCAN+rVV10 missed two of our marks. Taking a top under the free atom's energy plus 0.3 eV as passable, it gave 4 of 5 reported outcomes (3 of them inferred with DFT's help), but not the only one that was blocked, Au at bilayer silica. For K on graphene it gave a binding 46% (0.46 eV) stronger, and a height just over 7% lower, than those on graphite, against marks of 25% and 7%. It met our marks on 6 bond lengths in graphene's holes (1.2% off on average; 4 are EXAFS fits of N-doped carbon powders) and on adatoms' sites and magnetism (5 of 6 right, but not Co's site).", "known_errors": "The search can miss a lower path or minimum. A second one, with other random starts and twice the effort, moved 5 of 58 random cases' barriers by over 0.1 eV: one down by 0.4 eV (53%), and four up by 8 to 14%. Another learned potential led DFT to a barrier over 0.1 eV lower in 2 of 27 (by 4 to 5%), and to such a deeper minimum in 1 of 28 (by 7% of its binding). Cells about twice as large moved 10 barriers by 0.05 eV on average (1.5% of their mean, but 45% of the smallest), and their binding energies by up to 7%, though the cases that depend most on the k-mesh weren't among them. In 4 cases VASP, on the same structures, differed by up to 0.02 eV in the barrier (at most 8%) and up to 0.13 eV in the binding energy (29% of that one).", "definitions": "A minimum counts if the guest has pulled none of the sheet's atoms from its place and lies within 3.3 Å of the defect's axis, or else only where no other was found. A landing is the lowest such one that an atom dropped from that side relaxed into, which can lie within the sheet, or at which the proposed paths stopped at over 2.1 Å from the middle on that side, if the way from there has the same top. A barrier is the path's top over that landing, so it leaves out the energy to get away again afterwards. The binding energy is the free atom's and the empty sheet's, less that of the deepest minimum that counts, which needn't lie on the path. A height is over the sheet's middle plane, as that lies about the atom. The solid metal is antiferromagnetic bcc Cr.", "doubts": ["Some of these results are doubtful; see the notes after them."], "empty_sheet": {"cell": "Mo27S52", "unstrained_lattice_constant_A": 3.172, "faces_are_alike": true, "widest_straight_channel_radius_to_the_nuclei_A": 1.77, "cell_moment_muB": {"r²SCAN+rVV10": 0.0, "HSE06+rVV10": 0.0, "rev-vdW-DF2": 0.0, "RPBE": 0.0}, "highest_filled_and_lowest_empty_level_from_the_upper_vacuum_eV": {"r²SCAN+rVV10": [-5.95, -5.02], "HSE06+rVV10": [-6.26, -4.85]}, "about": "This is the lowest form that was found from starts near the plain cut. One whose atoms have hopped to other sites could be lower.", "largest_move_as_the_opening_relaxed_A": 0.18}, "free_atom_moment_muB": {"r²SCAN+rVV10": 6.0, "HSE06+rVV10": 6.0, "rev-vdW-DF2": 6.0, "RPBE": 6.0}, "outcome": "In r²SCAN+rVV10 the cell's moment is 4 μB at the upper landing and 0 at the top, so the barrier assumes that the spin changes freely on the way.", "energies": {"barrier_from_above_eV": {"r²SCAN+rVV10": 2.3, "HSE06+rVV10": 2.74, "rev-vdW-DF2": 1.48, "RPBE": 1.99}, "binding_energy_eV": {"r²SCAN+rVV10": 2.85, "HSE06+rVV10": 2.99, "rev-vdW-DF2": 2.82, "RPBE": 2.24}, "top_over_the_free_atom_eV": {"r²SCAN+rVV10": -0.55, "HSE06+rVV10": -0.25, "rev-vdW-DF2": -1.34, "RPBE": -0.26}, "deepest_minimum_over_the_solid_metal_eV": {"r²SCAN+rVV10": 0.89}, "top_over_the_solid_metal_eV": {"r²SCAN+rVV10": 3.2}, "deepest_minimum_over_an_adatom_on_the_perfect_sheet_eV": {"r²SCAN+rVV10": -1.34, "HSE06+rVV10": -1.49, "rev-vdW-DF2": -1.37, "RPBE": -1.39}, "top_over_an_adatom_on_the_perfect_sheet_eV": {"r²SCAN+rVV10": 0.96, "HSE06+rVV10": 1.25, "rev-vdW-DF2": 0.11, "RPBE": 0.59}}, "agreement": {"barrier_from_above": "The 4 functionals span 1.26 eV (55% of r²SCAN+rVV10's value), and agree on the sign.", "binding_energy": "The 4 functionals span 0.75 eV (26% of r²SCAN+rVV10's value), and agree on the sign.", "top_over_the_free_atom": "The 4 functionals span 1.09 eV (198% of r²SCAN+rVV10's value), and agree on the sign."}, "rates": {"about": "log₁₀ of the passages a second of an atom at the upper landing, by Arrhenius's law with an assumed, and not calculated, attempt frequency of 10¹³ per second. It leaves out getting away on the far side, and the atom's leaving by easier ways.", "at_100_C": {"r²SCAN+rVV10": -18.1, "HSE06+rVV10": -24.0, "rev-vdW-DF2": -7.0, "RPBE": -13.9, "spread_in_decades": 17.0}, "at_400_C": {"r²SCAN+rVV10": -4.2, "HSE06+rVV10": -7.5, "rev-vdW-DF2": 1.9, "RPBE": -1.9, "spread_in_decades": 9.4}}, "landing_from_above": {"height_A": 2.11, "nearest_neighbours_A": {"Mo": [2.7, 2.73, 2.91]}, "guest_hirshfeld_moment_muB": 4.18, "guest_bader_charge_e": 0.73, "largest_move_of_a_sheet_atom_A": 0.15, "cell_moment_muB": {"r²SCAN+rVV10": 4.0, "HSE06+rVV10": 4.0, "rev-vdW-DF2": 4.0, "RPBE": 4.0}, "highest_filled_and_lowest_empty_level_from_the_upper_vacuum_eV": {"r²SCAN+rVV10": [-5.43, -4.76], "HSE06+rVV10": [-5.8, -4.6]}}, "top_of_the_path": {"height_A": 0.26, "nearest_neighbours_A": {"Mo": [2.09, 2.12, 2.71, 2.8]}, "guest_hirshfeld_moment_muB": 1.42, "guest_bader_charge_e": 0.26, "largest_move_of_a_sheet_atom_A": 0.65, "cell_moment_muB": {"r²SCAN+rVV10": 0.0, "HSE06+rVV10": 2.0, "rev-vdW-DF2": 0.0, "RPBE": 0.0}, "highest_filled_and_lowest_empty_level_from_the_upper_vacuum_eV": {"r²SCAN+rVV10": [-5.9, -5.46], "HSE06+rVV10": [-6.21, -5.11]}, "energy_of_bending_the_sheet_alone_eV": 2.31}, "path": {"about": "From above to below, in r²SCAN+rVV10, without the finer mesh. Energies count from the landing from above, and the images' include the smearing's entropy.", "steps": [{"minimum_eV": 0.0, "height_A": 2.11, "nearest_neighbours_A": {"Mo": [2.7, 2.73, 2.91]}}, {"hop": "climbed", "top_eV": 2.32, "images_height_A": [2.11, 2.04, 1.27, 0.99, 0.26, -0.48, -1.69, -2.1, -2.11], "images_eV": [0.0, 0.03, 1.0, 1.43, 2.32, 2.17, 0.48, 0.0, 0.0], "images_cell_moment_muB": [4.0, 4.0, 0.0, 0.0, 0.0, 2.0, 4.0, 4.0, 4.0]}, {"minimum_eV": 0.0, "height_A": -2.11, "nearest_neighbours_A": {"Mo": [2.7, 2.73, 2.91]}}], "crosses_this_far_from_the_axis_A": 1.0, "higher_paths_tops_eV": [2.9]}, "structures": {"about": "Cartesian positions in Å, from r²SCAN+rVV10, of the guest and of 24 of the sheet's atoms about its way.", "cell": [[14.561, 8.407, 0.0], [-14.561, 8.407, 0.0], [0.0, 0.0, 17.0]], "empty": ["Mo 3.17 -1.83 0.00", "Mo 1.47 0.85 0.00", "S 3.11 0.02 1.53", "S 3.11 0.02 -1.53", "Mo 4.81 0.94 0.00", "Mo -1.47 0.85 0.00", "Mo -3.22 3.69 0.00", "S -1.57 2.69 1.53", "S -1.57 2.69 -1.53", "Mo 0.00 3.67 0.00", "S 1.57 2.69 1.53", "S 1.57 2.69 -1.53", "S 0.00 5.56 1.53", "S 0.00 5.56 -1.53", "Mo 3.22 3.69 0.00", "Mo -3.17 -1.83 0.00", "S -1.54 -2.71 1.53", "S -1.54 -2.71 -1.53", "Mo 0.00 -1.69 0.00", "S 1.54 -2.71 1.53", "S 1.54 -2.71 -1.53", "Mo -4.81 0.94 0.00", "S -3.11 0.02 1.53", "S -3.11 0.02 -1.53"], "landing_from_above": ["Cr -0.05 0.36 2.08", "Mo 3.21 -1.85 0.00", "Mo 1.58 0.83 -0.06", "S 3.17 0.01 1.52", "S 3.21 -0.02 -1.57", "Mo 4.84 0.93 -0.01", "Mo -1.59 0.86 -0.09", "Mo -3.23 3.70 -0.01", "S -1.58 2.66 1.51", "S -1.59 2.75 -1.56", "Mo 0.00 3.68 -0.01", "S 1.57 2.65 1.52", "S 1.58 2.73 -1.55", "S 0.00 5.56 1.53", "S 0.00 5.58 -1.53", "Mo 3.22 3.69 0.00", "Mo -3.21 -1.84 -0.01", "S -1.55 -2.68 1.54", "S -1.55 -2.70 -1.52", "Mo 0.02 -1.68 0.02", "S 1.57 -2.69 1.54", "S 1.56 -2.71 -1.53", "Mo -4.85 0.93 -0.02", "S -3.16 0.02 1.51", "S -3.22 -0.02 -1.58"], "top_of_the_path": ["Cr -0.05 0.98 0.27", "Mo 3.28 -1.84 0.01", "Mo 2.06 0.89 0.03", "S 3.46 -0.07 1.64", "S 3.41 -0.06 -1.62", "Mo 4.99 0.90 0.00", "Mo -2.12 0.83 0.01", "Mo -3.23 3.72 0.01", "S -1.60 2.70 1.56", "S -1.62 2.72 -1.49", "Mo 0.03 3.76 0.01", "S 1.67 2.76 1.57", "S 1.67 2.76 -1.51", "S 0.01 5.62 1.54", "S 0.01 5.61 -1.54", "Mo 3.27 3.75 0.01", "Mo -3.31 -1.86 0.00", "S -1.58 -2.69 1.52", "S -1.58 -2.68 -1.51", "Mo 0.00 -1.72 0.00", "S 1.57 -2.68 1.52", "S 1.57 -2.67 -1.51", "Mo -5.00 0.89 -0.01", "S -3.49 -0.10 1.64", "S -3.45 -0.10 -1.65"]}, "notes_on_the_results": {"doubts": ["The top is a crossing of two electronic states, and not a smooth saddle. Other functionals would put that crossing elsewhere, so their single points there are probably too low."]}, "run_times": ["relaxation with r²SCAN+rVV10 in our DFT code (3 atoms): 6 s on 8 vCPUs (AMD EPYC).", "starting structures, relaxed by the learned potential PET-MAD-S 1.6 (79 atoms): 62 s on 4 vCPUs (AMD EPYC).", "r²SCAN+rVV10 relaxations in our DFT code, with searches for lower electronic states, 20 runs (79 to 80 atoms): 154 to 1,830 s each on 16 vCPUs (AMD EPYC, AMD EPYC 9755, Intel Xeon).", "a search for resting places and paths, by the learned potential PET-MAD-S 1.6 (80 atoms): 1,102 s on 8 vCPUs (AMD EPYC).", "r²SCAN+rVV10 climbing elastic band in our DFT code, with a search for lower electronic states at its top, 5 runs (80 atoms): 3,211 to 10,341 s each on 16 vCPUs (AMD EPYC 9755, Intel Xeon).", "single points in our DFT code, with searches for lower electronic states, by r²SCAN+rVV10, rev-vdW-DF2, RPBE, 4 runs (1 to 80 atoms): 35 to 838 s each on 16 vCPUs (AMD EPYC, AMD EPYC 9755, Intel Xeon, Intel Xeon 6975P-C).", "HSE06+rVV10 single point in our DFT code, started from r²SCAN+rVV10's, with searches for lower electronic states, 3 runs (79 to 80 atoms): 60 to 85 s each on one H100.", "single points in our DFT code, with searches for lower electronic states, by r²SCAN+rVV10 (79 atoms): 364 s on 16 vCPUs (AMD EPYC 9755).", "HSE06+rVV10 single point in our DFT code, started from r²SCAN+rVV10's, with searches for lower electronic states (1 atoms): 17 s on one H200.", "r²SCAN+rVV10 relaxation of the solid metal in our DFT code (2 atoms): 10 s on 8 vCPUs (AMD EPYC)."]}